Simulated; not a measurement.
{"formula": "C10H12Br8MnN6", "space_group": "P-1", "property": "Bader charges", "method": {"name": "r²SCAN+rVV10, with Bader's analysis of the density", "program": "our DFT code", "known_error": "In our tests on over 100 crystals, our DFT code's and VASP's mean charges of an element differed by 0.01 e in the median, and by about 0.3 e at most, in perchlorates, where our DFT code's match a calculation with all the electrons."}, "notes": ["Sites are numbered by element in the order of the structure's list, and are given only where an element's atoms differ by 0.05 e or more.", "A Bader charge is not an oxidation state: in a salt it's usually smaller, and in an alloy it also counts how the atoms share the space.", "Our own script averages the atoms' charges, and gives any maximum of the density on a bond between two like atoms of a non-metal or metalloid to those atoms.", "The remaining notes are on the crystal's structure and ground state.", "Without a U, the gap in r²SCAN+rVV10 of a compound with moments on an open d shell can be several times too narrow.", "r²SCAN+rVV10 can choose the wrong magnetic order, or give one to a crystal that really has none."], "caution": "The crystal's structure or ground state is in some doubt; see the notes after the results.", "structure": {"cell": {"a": 8.794, "b": 10.553, "c": 13.71, "alpha": 71.95, "beta": 86.64, "gamma": 66.57}, "sites": [["Mn", "2i", 0.1677, 0.3129, 0.2311], ["C", "2i", 0.0211, 0.9309, 0.1658], ["C", "2i", 0.0893, 0.2089, 0.8948], ["C", "2i", 0.1055, 0.1135, 0.8392], ["C", "2i", 0.1632, 0.8845, 0.1146], ["C", "2i", 0.1794, 0.7921, 0.0567], ["C", "2i", 0.2529, 0.7497, 0.4668], ["C", "2i", 0.3228, 0.6888, 0.3905], ["C", "2i", 0.3525, 0.7705, 0.5312], ["C", "2i", 0.4074, 0.3359, 0.5574], ["C", "2i", 0.4912, 0.6456, 0.378], ["N", "2i", 0.0513, 0.7509, 0.0546], ["N", "2i", 0.2001, 0.2627, 0.9011], ["N", "2i", 0.2446, 0.3723, 0.5622], ["N", "2i", 0.2985, 0.8312, 0.6052], ["N", "2i", 0.3078, 0.7437, 0.0025], ["N", "2i", 0.4825, 0.2741, 0.4841], ["H", "2i", 0.0083, 1.0051, 0.2086], ["H", "2i", 0.0638, 0.6842, 0.0116], ["H", "2i", 0.1929, 0.3214, 0.9489], ["H", "2i", 0.1761, 0.3826, 0.501], ["H", "2i", 0.1828, 0.4204, 0.6144], ["H", "2i", 0.184, 0.8449, 0.6292], ["H", "2i", 0.2454, 0.6716, 0.3415], ["H", "2i", 0.3026, 0.237, 0.8618], ["H", "2i", 0.3161, 0.6706, 0.9672], ["H", "2i", 0.3787, 0.8426, 0.6484], ["H", "2i", 0.4069, 0.7686, 0.0033], ["H", "2i", 0.4121, 0.2507, 0.4408], ["Br", "2i", 0.0235, 0.8096, 0.4847], ["Br", "2i", 0.0892, 0.7062, 0.8161], ["Br", "2i", 0.1011, 0.5059, 0.3143], ["Br", "2i", 0.3019, 0.047, 0.7724], ["Br", "2i", 0.3056, 0.3886, 0.0723], ["Br", "2i", 0.3342, 0.9479, 0.1201], ["Br", "2i", 0.3614, 0.0898, 0.3619], ["Br", "2i", 0.4083, 0.4482, 0.7202]], "relaxed_in": "r²SCAN+rVV10", "starting_structure": "a measured one from the Crystallography Open Database"}, "values": {"mean_charges_e": {"Mn": 1.27, "C": 0.45, "N": -1.31, "H": 0.42, "Br": -0.37}, "charges_of_unlike_sites_e": {"C1": 0.05, "C2": 1.15, "C3": -0.03, "C4": -0.04, "C5": 1.14, "C6": -0.03, "C7": 0.05, "C8": 1.15, "C9": 1.13, "C10": -0.04, "H1": 0.14, "H2": 0.49, "H3": 0.48, "H4": 0.47, "H5": 0.48, "H6": 0.48, "H7": 0.14, "H8": 0.46, "H9": 0.48, "H10": 0.47, "H11": 0.47, "H12": 0.48, "Br1": -0.04, "Br2": -0.7, "Br3": -0.7, "Br4": -0.04, "Br5": -0.72, "Br6": -0.05, "Br7": -0.69, "Br8": -0.04}, "mean_basin_volumes_Å3": {"Mn": 14.6, "C": 8.7, "N": 15.3, "H": 3.7, "Br": 38.4}}, "ground_state": {"method": "r²SCAN+rVV10", "program": "our DFT code", "energy_above_hull_meV_per_atom": 159, "magnetic_order": "antiferromagnetic", "kind_of_order_is_decided_in_this_method": false}, "notes_on_the_results": {"notes": ["The remaining notes are on the crystal's structure and ground state.", "The magnetic order is undecided, since the lowest states are too close to rank with confidence."]}, "run_times": {"this_property": ["Our DFT code, r²SCAN+rVV10 single point with Bader charges (74 atoms, 48 k-points, spin-polarised): 7.4 min on 16 vCPUs (Intel Xeon)."]}}